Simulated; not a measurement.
{"subject": "A step of wet etching: the Ge–Ge bond of Ge(OGeH₃)₃–GeH₃, attacked in water by HO₂⁻, as an oxidant, with 3 further water molecules", "context": "The cluster is a free molecule that stands for one site of germanium under its native oxide, with no lattice to hold it. The etchant is met in the SC-1 clean. Clusters and etchants are crossed systematically, so this needn't be a workable etch, and one step's rate isn't a film's etch rate.", "cluster_smiles": "[GeH3][O][Ge:1]([O][GeH3])([O][GeH3])[GeH3:2]", "etchant_smiles": "[O-:3][OH:4]", "numbered_atoms": "1 is the centre, 2 leaves it, and 3 or an atom like it attacks, and parts from 4. Protons on N, O, S and halogens are free to move, so the names are of the starting forms.", "total_charge": -1, "method": {"search": "A learned potential (OrbMol-v2), with a correction for the solvent that we fitted to DFT, searched at random for the complexes, intermediates and saddles, with protons passing directly or by way of the other molecules. It kept only paths on which the named etchant breaks the named bond, though a water may bind the centre too, and which leave the cluster's other bonds whole. So an attack by another of the molecules, on another bond or on a capping group may be faster. Most of that search ran on a quicker network that we taught to copy the potential, which then refined the lowest. A further search sought only a 1,2-shift, in which the oxidant's O binds one end of the bond, and the other end moves on to it as the oxidant splits. All structures are closed shells, so no path by way of radicals, or of the solid's own electrons and holes, was searched.", "structures_and_vibrations": "B3LYP-D4 in PySCF, in a C-PCM continuum of water with SMD's radii (but at least 2 Å for metals), then converged the lowest candidates, followed each saddle downhill to both its ends by relaxations in short steps, and gave the vibrations, by differences of its forces. Its basis is def2-SVP on H to F, and def2-TZVP on heavier atoms without the main groups' f functions, with diffuse functions on N, chalcogens and halogens. Every structure, vibration and energy here is from DFT or beyond. ", "energies": "Final energies are single points by PySCF, in the def2-TZVPD basis with density fitting, in SMD's continuum of water at 25 °C, with SMD18's radii for Br and I and at least 2 Å for each metal. Elements past Kr have def2's scalar-relativistic core potentials, and there is no other relativity, no spin–orbit coupling and no counterpoise correction. The second continuum is C-PCM, with 1.2 times the van der Waals radii (1.32 Å for H, and at least 2.4 Å for metals) and no surface tensions. The values in a vacuum are on the same structures. There most ions with two or more negative charges don't bind their last electrons, which only the basis holds in.", "charges_and_bond_orders": "Charges, Wiberg's bond orders (both in intrinsic atomic orbitals) and frontier levels are ωB97M-V's in SMD. Atoms are numbered by their lines in that point's own structure, and angles are in degrees.", "free_energies": "A free energy adds to each method's energy the zero-point and thermal terms of a rigid rotor and harmonic oscillator, with Grimme's free-rotor entropy for soft modes, at 1 mol/L. Each state is the lowest arrangement that was found for it, with no symmetry number or entropy of conformers, so values are for one bond. Changes of conformer and of hydrogen bonds, the moves of protons away from an intermediate's centre or within the reactants' and products' complexes, and a metal's uptake of water are all taken to be fast.", "barriers_and_rates": "The barrier is the largest rise in free energy along the path, from the separate reactants, their complex, or any intermediate that is reached before that rise's top. B3LYP-D4, with estimated thermal terms, judges which minima off the path are so reached. But where such a minimum seemed deep enough to raise the barrier, and its way in lay within about 30 kJ/mol of that top, ωB97M-V at 25 °C settles it for all methods. Every method's barrier is along the path that is lowest by ωB97M-V, which needn't be its own lowest. Rates are Eyring's, with no tunnelling or recrossing. The continuum is that of pure water at 25 °C at every temperature, which is a rough stand-in for a hot or concentrated bath, and its own entropy is counted in the energy. Bringing molecules together costs a gas's entropy here, so a barrier from the separate reactants probably grows too fast with temperature, by roughly 15 kJ/mol in 100 K, and these rates give no reliable activation energy."}, "known_errors": "These calculations missed their check against measurements, in every method. On 31 measured rates of molecules in water, ωB97M-V's barriers are 13 kJ/mol (17%) off on average, which is over a hundredfold in rate. It orders 49 of 53 clearly different pairs of molecules' rates rightly, but its differences are about as far off as the measured ones are large. Against 19 etch rates of Si, Ge and their compounds, each taken as one site's barrier, it's 27 kJ/mol (30%) off, and orders only 16 of 21 clear pairs rightly, so it doesn't predict selectivities. Its 22 activation energies are 30 kJ/mol (51%) too low on average. No molecule tested an oxidation, fluoride's attack on Si, or any bond of Si or Ge but Si–O, and nothing tested HfO₂, ZrO₂, a low-k film or any III–V compound but AlN. For bonds of Ge, ωB97M-V rightly makes SiGe slower than Si in TMAH, but with a barrier 40 kJ/mol (46%) too high. That of Ge in H₂O₂ is 57 (83%) too high, which wrongly makes it slower than Si there, though it really etches far faster. In our oxidations by peroxides, ωB97M-V is on average 14 kJ/mol (about 12% of the barrier) above CCSD(T) at 100 highest saddles whose O–O is over 1.7 Å, by up to 49, but on average level with it at 292 shorter ones. So a barrier with a long O–O is probably too high, and its choice between two mechanisms with unlike O–O lengths is unreliable. The products' complex is the lowest oxidised form that was found, which may lie further steps beyond the last saddle. In our own tests, three new searches in place of the one, with an earlier and less thorough way of following them up, moved 102 barriers by 4 kJ/mol (6%) on average, 13 of them by over 10, and by at most 26. Converging and vibrating the structures again in a triple-zeta basis on every atom moved 21 smaller cases' barriers by 1.2 kJ/mol (1.4%) on average, and by at most 4. The forces leave out the grid's response. Adding it, on a finer grid, moved 34 structures' free energies by 0.3 kJ/mol on average (0.4% of a typical barrier), and by at most 3.", "separate_reactants": {"about": "The zero of every level is the cluster alone at 1 mol/L, and the etchant together with its waters at 1 mol/L, each in the continuum. The etchant's waters are arranged as in a further search, for forms with fewer hydrogen bonds, whose softer vibrations lower the free energy. ", "cluster": {"centre": "Ge3", "centre's_charge": 1.32, "centre's_neighbours": [{"atoms": "Ge3–Ge4", "group": "GeH₃, which leaves", "length_ang": 2.429, "bond_order": 0.91, "charge": 0.29}, {"atoms": "Ge3–O2", "group": "O(Ge)", "length_ang": 1.794, "bond_order": 0.75, "charge": -0.95, "hydrogen_bonds_accepted": 0, "angle_from_the_leaving_atom": 113}, {"atoms": "Ge3–O5", "group": "O(Ge)", "length_ang": 1.794, "bond_order": 0.75, "charge": -0.95, "hydrogen_bonds_accepted": 0, "angle_from_the_leaving_atom": 113}, {"atoms": "Ge3–O7", "group": "O(Ge)", "length_ang": 1.794, "bond_order": 0.75, "charge": -0.95, "hydrogen_bonds_accepted": 0, "angle_from_the_leaving_atom": 113}], "highest_filled_eV": -9.832, "lowest_empty_eV": 0.887}, "etchant_with_its_waters": {"molecules": "HO₂⁻ + 3 H₂O", "highest_filled_eV": -8.871, "imaginary_modes_counted_as_real_per_cm": ["54i"]}}, "mechanism": "oxidation in several steps", "lowest_path_found": [{"point": "the reactants' complex", "molecules": "Ge₅H₁₂O₃ + HO₂⁻ + 3 H₂O", "free_energy_at_25_C_kJ_per_mol": {"ωB97M-V": 28.1, "PBE0-D3(BJ)": 28.9, "r²SCAN-D4": 23.2, "LC-ωPBE-D3(BJ)": 31.8, "ωB97M-V in C-PCM": 36.8}, "energy_without_thermal_terms_by_ωB97M-V_kJ_per_mol": -44.3, "centre": "Ge3", "centre's_charge": 1.31, "centre's_neighbours": [{"atoms": "Ge3–Ge8", "group": "GeH₃, which leaves", "length_ang": 2.431, "bond_order": 0.9, "charge": 0.28}, {"atoms": "Ge3–O2", "group": "O(Ge)", "length_ang": 1.795, "bond_order": 0.75, "charge": -0.91, "hydrogen_bonds_accepted": 1, "angle_from_the_leaving_atom": 111}, {"atoms": "Ge3–O4", "group": "O(Ge)", "length_ang": 1.801, "bond_order": 0.72, "charge": -0.9, "hydrogen_bonds_accepted": 2, "angle_from_the_leaving_atom": 114}, {"atoms": "Ge3–O6", "group": "O(Ge)", "length_ang": 1.788, "bond_order": 0.77, "charge": -0.93, "hydrogen_bonds_accepted": 0, "angle_from_the_leaving_atom": 117}], "imaginary_modes_counted_as_real_per_cm": ["3i"]}, {"point": "saddle 1", "what": "Between the two ends of its descents, Ge3–O10 forms.", "that_mode_mostly_changes": ["Ge3–O10"], "free_energy_at_25_C_kJ_per_mol": {"ωB97M-V": 36.4, "PBE0-D3(BJ)": 41.1, "r²SCAN-D4": 32.4, "LC-ωPBE-D3(BJ)": 42.4, "ωB97M-V in C-PCM": 32.6}, "energy_without_thermal_terms_by_ωB97M-V_kJ_per_mol": -42.1, "centre": "Ge3", "centre's_charge": 1.29, "centre's_neighbours": [{"atoms": "Ge3–Ge8", "group": "GeH₃, which leaves", "length_ang": 2.422, "bond_order": 0.91, "charge": 0.28}, {"atoms": "Ge3–O2", "group": "O(Ge)", "length_ang": 1.824, "bond_order": 0.69, "charge": -0.96, "hydrogen_bonds_accepted": 0, "angle_from_the_leaving_atom": 108}, {"atoms": "Ge3–O4", "group": "O(Ge)", "length_ang": 1.799, "bond_order": 0.74, "charge": -0.91, "hydrogen_bonds_accepted": 1, "angle_from_the_leaving_atom": 118}, {"atoms": "Ge3–O6", "group": "O(Ge)", "length_ang": 1.803, "bond_order": 0.72, "charge": -0.91, "hydrogen_bonds_accepted": 1, "angle_from_the_leaving_atom": 120}, {"atoms": "Ge3–O10", "group": "O(O)", "length_ang": 2.645, "bond_order": 0.13, "charge": -0.55, "hydrogen_bonds_accepted": 2, "angle_from_the_leaving_atom": 75}]}, {"point": "intermediate 1", "what": "an adduct", "molecules": "Ge₅H₁₃O₅⁻ + 3 H₂O", "free_energy_at_25_C_kJ_per_mol": {"ωB97M-V": 19.3, "PBE0-D3(BJ)": 26.7, "r²SCAN-D4": 11.9, "LC-ωPBE-D3(BJ)": 28.8, "ωB97M-V in C-PCM": 6.5}, "energy_without_thermal_terms_by_ωB97M-V_kJ_per_mol": -69.2, "centre": "Ge3", "centre's_charge": 1.29, "centre's_neighbours": [{"atoms": "Ge3–Ge8", "group": "GeH₃, which leaves", "length_ang": 2.448, "bond_order": 0.87, "charge": 0.22}, {"atoms": "Ge3–O2", "group": "O(Ge)", "length_ang": 1.842, "bond_order": 0.67, "charge": -0.9, "hydrogen_bonds_accepted": 2, "angle_from_the_leaving_atom": 132}, {"atoms": "Ge3–O4", "group": "O(Ge)", "length_ang": 1.914, "bond_order": 0.53, "charge": -0.93, "hydrogen_bonds_accepted": 1, "angle_from_the_leaving_atom": 93}, {"atoms": "Ge3–O6", "group": "O(Ge)", "length_ang": 1.81, "bond_order": 0.72, "charge": -0.94, "hydrogen_bonds_accepted": 0, "angle_from_the_leaving_atom": 119}, {"atoms": "Ge3–O9", "group": "O(O)", "length_ang": 2.029, "bond_order": 0.44, "charge": -0.54, "hydrogen_bonds_accepted": 1, "angle_from_the_leaving_atom": 87}]}, {"point": "saddle 2", "what": "Between the two ends of its descents, Ge8–O10 forms, Ge3–Ge8 breaks and O9–O10 breaks.", "that_mode_mostly_changes": ["O9–O10", "Ge8–O10"], "free_energy_at_25_C_kJ_per_mol": {"ωB97M-V": 89.8, "PBE0-D3(BJ)": 76.3, "r²SCAN-D4": 35.0, "LC-ωPBE-D3(BJ)": 121.9, "ωB97M-V in C-PCM": 78.3}, "energy_without_thermal_terms_by_ωB97M-V_kJ_per_mol": 4.6, "centre": "Ge3", "centre's_charge": 1.39, "centre's_neighbours": [{"atoms": "Ge3–Ge8", "group": "GeH₃(O), which leaves", "length_ang": 2.599, "bond_order": 0.58, "charge": 0.34}, {"atoms": "Ge3–O2", "group": "O(Ge)", "length_ang": 1.814, "bond_order": 0.7, "charge": -0.92, "hydrogen_bonds_accepted": 1, "angle_from_the_leaving_atom": 123}, {"atoms": "Ge3–O4", "group": "O(Ge)", "length_ang": 1.847, "bond_order": 0.62, "charge": -0.95, "hydrogen_bonds_accepted": 0, "angle_from_the_leaving_atom": 100}, {"atoms": "Ge3–O6", "group": "O(Ge)", "length_ang": 1.827, "bond_order": 0.67, "charge": -0.89, "hydrogen_bonds_accepted": 2, "angle_from_the_leaving_atom": 125}, {"atoms": "Ge3–O10", "group": "O(Ge)(O)", "length_ang": 1.925, "bond_order": 0.59, "charge": -0.57, "hydrogen_bonds_accepted": 0, "angle_from_the_leaving_atom": 58}], "other_changing_bonds": [{"atoms": "Ge8–O10", "length_ang": 2.274, "bond_order": 0.31}, {"atoms": "O9–O10", "length_ang": 1.723, "bond_order": 0.68}]}, {"point": "the products' complex", "molecules": "Ge₄H₉O₄⁻ + GeH₄O + 3 H₂O", "free_energy_at_25_C_kJ_per_mol": {"ωB97M-V": -345.1, "PBE0-D3(BJ)": -333.5, "r²SCAN-D4": -346.1, "LC-ωPBE-D3(BJ)": -342.7, "ωB97M-V in C-PCM": -349.9}, "energy_without_thermal_terms_by_ωB97M-V_kJ_per_mol": -428.4, "centre": "Ge3", "centre's_charge": 1.68, "centre's_neighbours": [{"atoms": "Ge3–Ge8", "group": "GeH₃(O), which leaves", "length_ang": 4.172, "bond_order": 0, "charge": 0.81}, {"atoms": "Ge3–O2", "group": "O(Ge)", "length_ang": 1.788, "bond_order": 0.73, "charge": -0.95, "hydrogen_bonds_accepted": 0}, {"atoms": "Ge3–O4", "group": "O(Ge)", "length_ang": 1.787, "bond_order": 0.73, "charge": -0.95, "hydrogen_bonds_accepted": 0}, {"atoms": "Ge3–O6", "group": "O(Ge)", "length_ang": 1.796, "bond_order": 0.69, "charge": -0.92, "hydrogen_bonds_accepted": 1}, {"atoms": "Ge3–O10", "group": "O", "length_ang": 1.717, "bond_order": 1.01, "charge": -1.01, "hydrogen_bonds_accepted": 2}]}], "barrier": {"at_25_C_kJ_per_mol": {"ωB97M-V": 89.8, "PBE0-D3(BJ)": 76.3, "r²SCAN-D4": 35.0, "LC-ωPBE-D3(BJ)": 121.9, "ωB97M-V in C-PCM": 78.3}, "range_over_the_methods_kJ_per_mol": 86.9, "that_range_as_percent_of_ωB97M-V's_barrier": 97, "by_ωB97M-V_it_runs": "from the separate reactants to saddle 2", "its_parts_by_ωB97M-V_kJ_per_mol": {"energy_in_a_vacuum": -75.7, "the_continuum": 80.3, "zero_point_energy": 15.0, "thermal_enthalpy": -7.0, "minus_T_times_entropy": 77.1}, "the_same_rise_by_the_structures'_B3LYP-D4_kJ_per_mol": 74.2}, "rates": [{"celsius": 25, "barrier_by_ωB97M-V_kJ_per_mol": 89.8, "log10_of_the_rate_per_second_with_1_mol_per_L_of_etchant": {"ωB97M-V": -2.9, "PBE0-D3(BJ)": -0.6, "r²SCAN-D4": 6.7, "LC-ωPBE-D3(BJ)": -8.6, "ωB97M-V in C-PCM": -0.9}, "log10_of_the_dilute_rate_constant_from_the_separate_reactants_by_ωB97M-V_L_per_mol_s": -2.9}, {"celsius": 80, "barrier_by_ωB97M-V_kJ_per_mol": 102.8, "log10_of_the_rate_per_second_with_1_mol_per_L_of_etchant": {"ωB97M-V": -2.3, "PBE0-D3(BJ)": -0.4, "r²SCAN-D4": 5.8, "LC-ωPBE-D3(BJ)": -7.1, "ωB97M-V in C-PCM": -0.6}}], "another_path": {"mechanism": "oxidation in several steps", "points": ["the reactants' complex", {"point": "saddle 3", "what": "Between the two ends of its descents, Ge8–O10 forms.", "that_mode_mostly_changes": ["Ge8–O10"], "free_energy_at_25_C_kJ_per_mol": {"ωB97M-V": 63.0, "PBE0-D3(BJ)": 67.1, "r²SCAN-D4": 64.9, "LC-ωPBE-D3(BJ)": 69.2, "ωB97M-V in C-PCM": 77.1}, "energy_without_thermal_terms_by_ωB97M-V_kJ_per_mol": -11.7, "centre": "Ge3", "centre's_charge": 1.27, "centre's_neighbours": [{"atoms": "Ge3–Ge8", "group": "GeH₃, which leaves", "length_ang": 2.445, "bond_order": 0.87, "charge": 0.31}, {"atoms": "Ge3–O2", "group": "O(Ge)", "length_ang": 1.803, "bond_order": 0.75, "charge": -0.92, "hydrogen_bonds_accepted": 1, "angle_from_the_leaving_atom": 109}, {"atoms": "Ge3–O4", "group": "O(Ge)", "length_ang": 1.811, "bond_order": 0.71, "charge": -0.92, "hydrogen_bonds_accepted": 1, "angle_from_the_leaving_atom": 112}, {"atoms": "Ge3–O6", "group": "O(Ge)", "length_ang": 1.794, "bond_order": 0.76, "charge": -0.94, "hydrogen_bonds_accepted": 0, "angle_from_the_leaving_atom": 121}], "other_changing_bonds": [{"atoms": "Ge8–O10", "length_ang": 2.984, "bond_order": 0.06}], "other_imaginary_modes_counted_as_real_per_cm": ["17i"]}, {"point": "intermediate 2", "what": "an intermediate with the bond whole", "molecules": "Ge₅H₁₃O₅⁻ + 3 H₂O", "free_energy_at_25_C_kJ_per_mol": {"ωB97M-V": 45.9, "PBE0-D3(BJ)": 55.2, "r²SCAN-D4": 48.1, "LC-ωPBE-D3(BJ)": 73.0, "ωB97M-V in C-PCM": 32.6}, "energy_without_thermal_terms_by_ωB97M-V_kJ_per_mol": -29.8, "centre": "Ge3", "centre's_charge": 0.89, "centre's_neighbours": [{"atoms": "Ge3–Ge8", "group": "GeH₃(O), which leaves", "length_ang": 3.073, "bond_order": 0.28, "charge": 0.69}, {"atoms": "Ge3–O2", "group": "O(Ge)", "length_ang": 1.873, "bond_order": 0.69, "charge": -0.95, "hydrogen_bonds_accepted": 0, "angle_from_the_leaving_atom": 143}, {"atoms": "Ge3–O4", "group": "O(Ge)", "length_ang": 1.901, "bond_order": 0.64, "charge": -0.92, "hydrogen_bonds_accepted": 1, "angle_from_the_leaving_atom": 111}, {"atoms": "Ge3–O6", "group": "O(Ge)", "length_ang": 1.886, "bond_order": 0.67, "charge": -0.93, "hydrogen_bonds_accepted": 1, "angle_from_the_leaving_atom": 105}]}, {"point": "held point 1", "what": "No lower saddle was found for this part, in which Ge3–Ge8 breaks. In its place this is the structure relaxed with Ge3–Ge8 held apart, from which DFT falls to the bonded side when it's let go.", "force_left_on_that_bond_eV_per_ang": 0.11, "free_energy_at_25_C_kJ_per_mol": {"ωB97M-V": 50.1, "PBE0-D3(BJ)": 65.7, "r²SCAN-D4": 58.0, "LC-ωPBE-D3(BJ)": 81.5, "ωB97M-V in C-PCM": 39.0}, "energy_without_thermal_terms_by_ωB97M-V_kJ_per_mol": -23.5, "centre": "Ge3", "centre's_charge": 0.78, "centre's_neighbours": [{"atoms": "Ge3–Ge8", "group": "GeH₃(O), which leaves", "length_ang": 3.996, "bond_order": 0.04, "charge": 0.79}, {"atoms": "Ge3–O2", "group": "O(Ge)", "length_ang": 1.891, "bond_order": 0.69, "charge": -0.95, "hydrogen_bonds_accepted": 0, "angle_from_the_leaving_atom": 156}, {"atoms": "Ge3–O4", "group": "O(Ge)", "length_ang": 1.913, "bond_order": 0.65, "charge": -0.92, "hydrogen_bonds_accepted": 1, "angle_from_the_leaving_atom": 101}, {"atoms": "Ge3–O6", "group": "O(Ge)", "length_ang": 1.918, "bond_order": 0.65, "charge": -0.94, "hydrogen_bonds_accepted": 1, "angle_from_the_leaving_atom": 100}]}, {"point": "intermediate 3", "what": "an intermediate with the bond broken and nothing in its place", "molecules": "Ge₄H₉O₃⁻ + GeH₄O₂ + 3 H₂O", "free_energy_at_25_C_kJ_per_mol": {"ωB97M-V": 28.5, "PBE0-D3(BJ)": 43.1, "r²SCAN-D4": 30.5, "LC-ωPBE-D3(BJ)": 60.8, "ωB97M-V in C-PCM": 14.6}, "energy_without_thermal_terms_by_ωB97M-V_kJ_per_mol": -49.1, "centre": "Ge3", "centre's_charge": 0.79, "centre's_neighbours": [{"atoms": "Ge3–Ge8", "group": "GeH₃(O), which leaves", "length_ang": 5.816, "bond_order": 0, "charge": 0.82}, {"atoms": "Ge3–O2", "group": "O(Ge)", "length_ang": 1.926, "bond_order": 0.62, "charge": -0.9, "hydrogen_bonds_accepted": 1, "angle_from_the_leaving_atom": 22}, {"atoms": "Ge3–O4", "group": "O(Ge)", "length_ang": 1.906, "bond_order": 0.67, "charge": -0.92, "hydrogen_bonds_accepted": 1, "angle_from_the_leaving_atom": 98}, {"atoms": "Ge3–O6", "group": "O(Ge)", "length_ang": 1.913, "bond_order": 0.66, "charge": -0.93, "hydrogen_bonds_accepted": 1, "angle_from_the_leaving_atom": 71}]}, {"point": "saddle 4", "what": "Between the two ends of its descents, Ge3–O10 forms and O9–O10 breaks.", "that_mode_mostly_changes": ["O9–O10", "Ge3–O10"], "free_energy_at_25_C_kJ_per_mol": {"ωB97M-V": 96.1, "PBE0-D3(BJ)": 91.6, "r²SCAN-D4": 50.8, "LC-ωPBE-D3(BJ)": 143.2, "ωB97M-V in C-PCM": 83.4}, "energy_without_thermal_terms_by_ωB97M-V_kJ_per_mol": 11.9, "centre": "Ge3", "centre's_charge": 0.95, "centre's_neighbours": [{"atoms": "Ge3–Ge8", "group": "GeH₃(O), which leaves", "length_ang": 3.207, "bond_order": 0.14, "charge": 0.74}, {"atoms": "Ge3–O2", "group": "O(Ge)", "length_ang": 1.881, "bond_order": 0.66, "charge": -0.97, "hydrogen_bonds_accepted": 0, "angle_from_the_leaving_atom": 130}, {"atoms": "Ge3–O4", "group": "O(Ge)", "length_ang": 1.89, "bond_order": 0.64, "charge": -0.93, "hydrogen_bonds_accepted": 1, "angle_from_the_leaving_atom": 104}, {"atoms": "Ge3–O6", "group": "O(Ge)", "length_ang": 1.874, "bond_order": 0.66, "charge": -0.92, "hydrogen_bonds_accepted": 1, "angle_from_the_leaving_atom": 124}, {"atoms": "Ge3–O10", "group": "O(Ge)(O)", "length_ang": 2.349, "bond_order": 0.3, "charge": -0.52, "hydrogen_bonds_accepted": 0, "angle_from_the_leaving_atom": 35}], "other_changing_bonds": [{"atoms": "O9–O10", "length_ang": 1.668, "bond_order": 0.78}]}, "the products' complex"], "barrier_at_25_C_kJ_per_mol": {"ωB97M-V": 96.1, "PBE0-D3(BJ)": 91.6, "r²SCAN-D4": 64.9, "LC-ωPBE-D3(BJ)": 143.2, "ωB97M-V in C-PCM": 83.4}}, "net_reaction": {"about": "That bond's reaction with the neutral reagent, between separate molecules in the continuum with no explicit water, each at 1 mol/L but for water, which is pure. The path's own products may differ from these, as by taking up water. Against eight measured equilibria, ωB97M-V's net reactions are 28 kJ/mol (109%) too favourable for the four in which HF replaces a borate's OH, and 6 (47%) off on average for the rest.", "smiles": "OO + [GeH3][O][Ge]([GeH3])([O][GeH3])[O][GeH3] >> O + [GeH3][O][Ge]([O][GeH3])([O][GeH3])[O][GeH3]", "free_energy_at_25_C_kJ_per_mol": {"ωB97M-V": -367.7, "PBE0-D3(BJ)": -352.3, "r²SCAN-D4": -362.6, "LC-ωPBE-D3(BJ)": -368.2, "ωB97M-V in C-PCM": -366.8}, "energy_without_thermal_terms_by_ωB97M-V_kJ_per_mol": -380.4}, "starts_in_the_search": 14118, "series": ["Ge–GeH₃, with GeH₃ or OGeH₃ on the centre, in which what changes is the number of OGeH₃ groups on the centre", "Ge(OGeH₃)₃–GeH₃ with each etchant"], "structures_ang": {"the separate cluster": ["Ge -2.378 0.585 1.246", "O -1.010 -0.612 1.182", "Ge 0.105 -0.882 -0.197", "Ge 0.377 -3.234 -0.734", "O -0.560 0.072 -1.564", "Ge 0.073 1.659 -2.187", "O 1.650 -0.089 0.253", "Ge 1.926 1.007 1.677", "H -1.834 1.977 0.885", "H -3.463 0.126 0.258", "H -2.857 0.512 2.704", "H -0.980 -3.777 -1.207", "H 1.428 -3.355 -1.848", "H 0.842 -3.966 0.534", "H 0.149 2.653 -1.018", "H 1.456 1.411 -2.813", "H -0.968 2.078 -3.236", "H 0.876 2.129 1.649", "H 1.820 0.163 2.959", "H 3.349 1.541 1.456"], "the reactants' complex": ["Ge -2.214 0.721 1.288", "O -1.260 -0.103 -0.033", "Ge 0.154 -1.183 0.207", "O 1.531 -0.059 0.499", "Ge 2.896 -0.304 1.685", "O -0.051 -1.972 1.799", "Ge -1.282 -3.225 2.267", "Ge 0.473 -2.649 -1.706", "O -0.128 2.247 -2.302", "O -1.212 1.267 -2.417", "O 2.083 0.760 -2.200", "O -1.442 4.504 -2.188", "O 0.583 2.625 0.268", "H -3.294 -0.280 1.734", "H -1.258 1.071 2.437", "H -2.810 1.959 0.608", "H 3.977 0.673 1.201", "H 3.341 -1.771 1.593", "H 2.367 0.055 3.081", "H -1.894 -2.721 3.582", "H -0.515 -4.545 2.451", "H -2.322 -3.315 1.137", "H -0.104 -1.960 -2.949", "H 1.980 -2.898 -1.858", "H -0.268 -3.963 -1.413", "H -1.204 0.806 -1.543", "H 2.053 0.470 -1.267", "H 1.260 1.328 -2.287", "H -1.711 4.589 -1.262", "H -0.929 3.631 -2.229", "H 0.928 1.737 0.487", "H 0.270 2.507 -0.673"], "intermediate 1": ["Ge -0.933 2.707 -0.668", "O -0.261 1.516 0.532", "Ge 0.499 -0.082 0.020", "O -0.759 -0.196 -1.418", "Ge -0.343 -0.626 -3.112", "O 1.897 0.245 -1.082", "Ge 3.607 -0.231 -0.741", "Ge 0.085 -2.384 0.743", "O 1.593 0.136 1.714", "O 1.923 1.531 1.999", "O -3.170 -0.678 -0.367", "O -0.281 -0.337 3.695", "O -2.409 0.621 2.027", "H -0.044 2.734 -1.919", "H -2.388 2.336 -0.988", "H -0.862 4.043 0.096", "H 0.276 0.596 -3.818", "H 0.632 -1.819 -3.126", "H -1.683 -1.011 -3.772", "H 4.273 -0.244 -2.129", "H 3.621 -1.631 -0.101", "H 4.259 0.818 0.175", "H 1.089 -2.881 1.800", "H 0.208 -3.276 -0.511", "H -1.341 -2.530 1.302", "H 1.128 1.967 1.612", "H -2.285 -0.524 -0.805", "H -3.229 -1.640 -0.269", "H 0.430 -0.189 3.025", "H -1.100 -0.115 3.205", "H -1.650 1.065 1.584", "H -2.780 0.079 1.296"], "the products' complex": ["Ge -0.639 3.336 0.154", "O -1.448 1.866 -0.540", "Ge -1.079 0.160 -0.149", "O -2.424 -0.436 0.865", "Ge -3.739 0.571 1.613", "O 0.363 0.188 0.920", "Ge 0.388 0.020 2.732", "Ge 1.316 -3.229 0.275", "O 1.020 -2.633 -1.412", "O -0.827 -0.787 -1.559", "O 0.438 0.501 -3.479", "O 2.719 -0.813 -2.565", "O 2.804 0.766 -0.238", "H -0.692 3.252 1.688", "H -1.477 4.504 -0.388", "H 0.808 3.375 -0.363", "H -4.689 1.022 0.491", "H -4.424 -0.391 2.595", "H -3.098 1.771 2.328", "H 0.007 -1.426 3.085", "H -0.605 1.030 3.325", "H 1.842 0.345 3.102", "H 1.897 -4.642 0.097", "H 2.327 -2.298 0.967", "H -0.031 -3.249 1.017", "H 0.074 0.189 -4.320", "H 2.220 -1.556 -2.144", "H -0.093 0.022 -2.765", "H 2.820 0.221 -1.057", "H 2.003 -0.306 -3.014", "H 0.286 -1.933 -1.434", "H 1.932 0.563 0.171"], "intermediate 2": ["Ge 0.593 -1.803 3.797", "O 1.138 -1.376 2.139", "Ge 0.090 -0.572 0.811", "O 0.868 1.157 0.964", "Ge 1.905 1.740 2.315", "O 1.136 -1.164 -0.642", "Ge 2.907 -1.509 -0.636", "Ge -2.777 -0.413 -0.283", "O -4.421 0.145 -2.422", "O -4.541 -0.254 -1.029", "O -2.027 -0.229 -4.053", "O 0.353 2.682 -1.149", "O 0.319 0.373 -2.735", "H -0.757 -1.114 4.086", "H 1.682 -1.310 4.768", "H 0.447 -3.337 3.875", "H 1.195 1.476 3.658", "H 3.277 1.042 2.280", "H 2.063 3.255 2.074", "H 3.322 -1.550 -2.120", "H 3.155 -2.876 0.031", "H 3.661 -0.395 0.112", "H -2.231 0.989 -0.556", "H -3.246 -0.747 1.134", "H -2.199 -1.548 -1.129", "H 0.305 1.243 -2.276", "H -2.778 -0.128 -3.439", "H -1.223 -0.014 -3.521", "H -4.549 1.110 -2.381", "H 0.576 2.153 -0.328", "H 1.138 3.221 -1.322", "H 0.618 -0.250 -2.023"], "held point 1": ["Ge 1.415 -2.536 3.484", "O 1.284 -0.895 2.774", "Ge 0.091 -0.249 1.457", "O 1.284 1.158 0.953", "Ge 2.964 1.424 1.552", "O 0.549 -1.463 0.044", "Ge 2.167 -2.053 -0.491", "Ge -3.367 1.163 0.037", "O -4.656 1.619 -2.307", "O -4.865 1.799 -0.883", "O -2.878 -0.412 -3.426", "O 0.720 2.170 -1.442", "O -0.416 -0.255 -2.222", "H 0.742 -2.524 4.874", "H 2.918 -2.851 3.620", "H 0.726 -3.569 2.568", "H 3.836 0.176 1.322", "H 3.496 2.607 0.715", "H 2.931 1.801 3.046", "H 2.920 -0.909 -1.200", "H 1.891 -3.206 -1.478", "H 2.976 -2.562 0.717", "H -2.179 1.968 -0.495", "H -3.772 1.492 1.477", "H -3.280 -0.335 -0.268", "H -0.049 0.643 -2.056", "H -3.459 0.249 -3.007", "H -2.019 -0.336 -2.946", "H -4.341 2.497 -2.591", "H 0.964 1.815 -0.536", "H 1.566 2.328 -1.885", "H -0.158 -0.756 -1.407"], "intermediate 3": ["Ge 1.542 1.952 2.205", "O 0.675 0.645 1.321", "Ge -0.616 -0.577 2.061", "O -2.087 0.241 1.166", "Ge -2.060 1.860 0.368", "O -0.318 -1.858 0.672", "Ge 1.168 -2.856 0.466", "Ge 3.604 1.328 -1.458", "O 1.763 1.457 -1.588", "O 1.228 0.179 -1.148", "O -2.196 -2.376 -1.166", "O -4.198 -1.202 0.433", "O -0.882 -0.573 -2.844", "H 1.671 3.138 1.234", "H 2.930 1.426 2.622", "H 0.713 2.334 3.448", "H -1.221 1.828 -0.920", "H -1.511 2.909 1.355", "H -3.538 2.154 0.038", "H 1.274 -3.173 -1.036", "H 2.394 -2.063 0.957", "H 1.007 -4.155 1.285", "H 3.926 1.046 0.015", "H 4.031 0.181 -2.384", "H 4.051 2.714 -1.940", "H -1.409 -1.200 -2.297", "H -1.502 -2.213 -0.468", "H -3.010 -2.014 -0.754", "H -4.820 -0.581 0.025", "H -3.436 -0.634 0.748", "H -0.163 -0.280 -2.243", "H 0.990 0.365 -0.172"]}, "run_times": ["search by a learned potential (OrbMol-v2) plus a model of solvation, 3 runs (32 atoms): 393 to 866 s each on 32 vCPUs (AMD EPYC, Intel Xeon).", "convergence of saddles, with the descents to their ends, by B3LYP-D4 in C-PCM water, in PySCF, 13 runs (32 atoms): 277 to 5,102 s each on 16 vCPUs (AMD EPYC, Intel Xeon).", "relaxation of the lowest candidates by B3LYP-D4 in C-PCM water, in PySCF, 7 runs (21 to 32 atoms): 77 to 1,557 s each on 16 vCPUs (AMD EPYC, Intel Xeon).", "vibrations by B3LYP-D4 in C-PCM water, in PySCF, 12 runs (32 atoms): 1,710 to 2,460 s each on 32 vCPUs (AMD EPYC, Intel Xeon).", "def2-TZVPD single points in PySCF, in four functionals in SMD water, and in ωB97M-V also in C-PCM and a vacuum, 13 runs (32 atoms): 1,391 to 2,396 s each on 8 vCPUs (AMD EPYC, Intel Xeon).", "search by a learned potential (OrbMol-v2) plus a model of solvation, 4 runs (12 to 21 atoms): 128 to 329 s each on 16 vCPUs (AMD EPYC, Intel Xeon).", "relaxation of the lowest candidates by B3LYP-D4 in C-PCM water, in PySCF (20 atoms): 415 s on 8 vCPUs (AMD EPYC).", "vibrations by B3LYP-D4 in C-PCM water, in PySCF, 2 runs (20 to 21 atoms): 810 to 975 s each on 16 vCPUs (AMD EPYC, Intel Xeon).", "relaxation of the lowest candidates by B3LYP-D4 in C-PCM water, in PySCF, 4 runs (3 to 12 atoms): 17 to 139 s each on 4 vCPUs (AMD EPYC).", "vibrations by B3LYP-D4 in C-PCM water, in PySCF, 4 runs (3 to 12 atoms): 7 to 170 s each on 4 vCPUs (AMD EPYC).", "search by a learned potential (OrbMol-v2) plus a model of solvation, with no result as it stopped with an error: 42 s on 16 vCPUs (Intel Xeon).", "def2-TZVPD single points in PySCF, in four functionals in SMD water, and in ωB97M-V also in C-PCM and a vacuum, 6 runs (3 to 21 atoms): 18 to 990 s each on 4 vCPUs (AMD EPYC, Intel Xeon).", "search by a learned potential (OrbMol-v2) plus a model of solvation, 2 runs (3 to 4 atoms): 10 to 60 s each on 4 vCPUs (AMD EPYC)."]}